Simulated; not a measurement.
{"formula": "Ba2Ti2O5", "space_group": "Pmmm", "property": "Bader charges", "method": {"name": "r²SCAN+U (U = 1.4 eV on Ti), with Bader's analysis of the density", "program": "our DFT code", "known_error": "In our tests on over 100 crystals, our DFT code's and VASP's mean charges of an element differed by 0.01 e in the median, and by about 0.3 e at most, in perchlorates, where our DFT code's match a calculation with all the electrons."}, "notes": ["Sites are numbered by element in the order of the structure's list, and are given only where an element's atoms differ by 0.05 e or more.", "A Bader charge is not an oxidation state: in a salt it's usually smaller, and in an alloy it also counts how the atoms share the space.", "Our own script averages the atoms' charges, and gives any maximum of the density on a bond between two like atoms of a non-metal or metalloid to those atoms.", "Electrons between the atoms, as in an electride, count as an atom's unless the density has a maximum there.", "The remaining notes are on the crystal's structure and ground state.", "r²SCAN+U can choose the wrong magnetic order, or give one to a crystal that really has none."], "caution": "The crystal's structure or ground state is in some doubt; see the notes after the results.", "structure": {"cell": {"a": 4.008, "b": 4.04, "c": 8.001}, "sites": [["Ba", "2q", 0, 0, 0.2426], ["Ti", "1f", 0.5, 0.5, 0], ["Ti", "1h", 0.5, 0.5, 0.5], ["O", "1b", 0.5, 0, 0], ["O", "1e", 0, 0.5, 0], ["O", "1g", 0, 0.5, 0.5], ["O", "2t", 0.5, 0.5, 0.2534]], "relaxed_in": "r²SCAN+U (U = 1.4 eV on Ti)", "starting_structure": "a calculated one from the Open Quantum Materials Database"}, "values": {"mean_charges_e": {"Ba": 1.5, "Ti": 1.89, "O": -1.36}, "charges_of_unlike_sites_e": {"Ti1": 2.29, "Ti2": 1.49, "O1": -1.34, "O2": -1.33, "O3": -1.39, "O4": -1.36}, "mean_basin_volumes_Å3": {"Ba": 21.7, "Ti": 11.0, "O": 12.8}}, "ground_state": {"method": "r²SCAN+U", "program": "our DFT code", "energy_above_hull_meV_per_atom": 34, "magnetic_order": "ferromagnetic", "kind_of_order_is_decided_in_this_method": false}, "notes_on_the_results": {"notes": ["The remaining notes are on the crystal's structure and ground state.", "The lowest calculated mixture of competing phases rests on the fitted energy of Ti, with which that metal's compounds are usually off by 0.1 eV for each of its atoms, and seldom by over 0.3. Alloys and other metal-rich compounds of Ti are left out in r²SCAN+U, and one of them might lower the mixture.", "The magnetic order is undecided, since the lowest states are too close to rank with confidence.", "The crystal comes out as a metal with its U, which suits insulators: a U favours moments, and an order of charges or orbitals that would open a gap can be missed."]}, "run_times": {"this_property": ["Our DFT code, r²SCAN+U single point with Bader charges (9 atoms, 672 k-points, spin-polarised): 32 s on 16 vCPUs (AMD EPYC)."]}}